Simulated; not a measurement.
{"formula": "RuSi", "space_group": "P2_13", "property": "a dopant's or impurity's charge states, levels and formation energy", "of": {"defect": "Sb on Si's site"}, "series": ["Guests on Si's site in RuSi (P2_13)", "Sb on Si's site in different crystals"], "results": {"r²SCAN": {"method": {"name": "r²SCAN supercell at one k-point, searched from several starting structures in PBEsol, corrected for its size, and set against HSE06's band edges, with the energies of the states that are stable or nearly so from a larger supercell of 160 atoms at four k-points", "program": "VASP 6.6.1 for the supercells and the alignment of the band edges, and our DFT code for the host's permittivities, gap in HSE06 and competing phases, with our own scripts for the search, the relaxations and the size correction", "known_error": "As it's run here, 16 levels of single donors were 0.12 eV from measured ones on average, or 39% of their mean depth. It gave no value for 4 more, which may be the harder ones. For impurities of all sorts it missed our pass mark in Ge, since it lacked over a fifth of the levels and it often mistook the change from one guest to another: 29 levels were 24% of the gap off on average, and mostly too high. The tests of the method as it's run here weren't blind: the calculation, and our rules for which values count, were refined after results on those cases had been seen, though nothing was fitted to them. With earlier builds and no larger supercell, a blind test missed our pass mark on 20 donors, whose depths were 0.15 eV from measured ones on average (75% of the mean depth). Formation energies were checked only for 8 interstitial 3d metals in Si, and were 0.43 eV (16%) from measured ones on average, and mostly too low.", "formation_energies": "They are VASP's, all raised by 0.01 eV, which is our DFT code's difference from it on single points at a charge of +1, each with its own elements. That is because VASP's PAW files here are lighter."}, "values": {"host_band_gap_in_HSE06_eV": 0.74, "stable_charges": [1, 0], "further_charges_may_be_stable": true, "transition_levels": [{"charges": "+1/0", "above_valence_band_eV": 0.64, "below_conduction_band_eV": 0.1, "kind": "probably a shallow donor"}], "formation_energy_with_fermi_level_at_valence_band_top_eV": {"+1": 1.08, "0": 1.72}, "formation_energy_with_fermi_level_in_mid_gap_eV": 1.45, "growth_for_these_energies": {"favours_the_defect": "most", "chemical_potentials_from_elements_at_0_K_eV": {"Sb": -0.43, "Si": -1.32}, "in_equilibrium_with": ["elemental Ru", "solid RuSb₂ from the Materials Project"]}, "unpaired_electrons": {"+1": 0, "0": 1}}, "bader_charges": {"method": "Bader's partition of r²SCAN's density in our DFT code, on VASP's structures and spins, in units of e. They are usually much smaller than formal charges.", "by_the_cell's_charge": {"+1": {"guest": 0.54, "atom_that_it_replaces": 0.77, "nearest_neighbours": [{"element": "Ru", "count": 7, "mean_charge": -0.73, "in_the_perfect_crystal": -0.77}, {"element": "Si", "count": 6, "mean_charge": 0.74, "in_the_perfect_crystal": 0.77}]}, "0": {"guest": 0.52, "atom_that_it_replaces": 0.77, "nearest_neighbours": [{"element": "Ru", "count": 7, "mean_charge": -0.75, "in_the_perfect_crystal": -0.77}, {"element": "Si", "count": 6, "mean_charge": 0.72, "in_the_perfect_crystal": 0.77}]}}}, "second_code": {"method": "Our DFT code repeated the stable states in r²SCAN as single points on VASP's structures and spins, with its own PAW files and its own energies of the elements. It then searched each for a lower electronic state, with the spin free and the atoms held. The structures, the band edges, any change in a larger supercell and any hydrogen-like estimate are taken from the first calculation, so those aren't checked.", "levels_above_valence_band": {"(+1/0)": {"VASP_eV": 0.64, "dft_eV": 0.64, "difference_as_percent_of_the_gap": -0.3}}, "formation_energy_from_the_elements_in_mid_gap": {"VASP_eV": 2.33, "dft_eV": 2.34, "difference_as_percent": 0.3}, "search_by_charge": {"+1": "It found no state more than 0.05 eV lower.", "0": "It found no state more than 0.05 eV lower."}}}, "HSE06": {"method": {"name": "HSE06 supercell at one k-point, with the atoms relaxed from where r²SCAN left them after a search in PBEsol, and also from where the other hybrid did, and corrected for its size, with r²SCAN's changes of energy in a larger supercell of 160 atoms at four k-points", "program": "Our DFT code, after the semilocal runs in VASP 6.6.1, with our own scripts for the search, the relaxations and the size correction", "known_error": "As it's run here, 19 levels of single donors were 0.10 eV from measured ones on average, or 32% of their mean depth. It gave no value for 1 more, which may be the harder ones. For impurities of all sorts it missed our pass mark in Ge, since it lacked over a fifth of the levels and it often mistook the change from one guest to another: 30 levels were 24% of the gap off on average, and mostly too high. The tests of the method as it's run here weren't blind: the calculation, and our rules for which values count, were refined after results on those cases had been seen, though nothing was fitted to them. With an earlier build of VASP, no larger supercell and the atoms held, a blind test missed our pass mark on 20 donors, whose depths were 0.13 eV from measured ones on average (59% of the mean depth)."}, "values": {"host_band_gap_eV": 0.74, "stable_charges": [1, 0], "further_charges_may_be_stable": true, "transition_levels": [{"charges": "+1/0", "above_valence_band_eV": 0.41, "below_conduction_band_eV": 0.33, "doubt": "One of its states may have a widely spread carrier, so it is less sure"}]}}, "DD-RSH-CAM": {"method": {"name": "DD-RSH-CAM supercell at one k-point, with the atoms relaxed from where r²SCAN left them after a search in PBEsol, and also from where the other hybrid did, and corrected for its size, with r²SCAN's changes of energy in a larger supercell of 160 atoms at four k-points", "program": "Our DFT code, after the semilocal runs in VASP 6.6.1, with our own scripts for the search, the relaxations and the size correction", "known_error": "As it's run here, 20 levels of single donors were 0.15 eV from measured ones on average, or 50% of their mean depth, and mostly too deep. For impurities of all sorts it missed our pass mark in Ge, since it lacked over a fifth of the levels and it often mistook the change from one guest to another: 30 levels were 23% of the gap off on average, and mostly too high. The tests of the method as it's run here weren't blind: the calculation, and our rules for which values count, were refined after results on those cases had been seen, though nothing was fitted to them. With an earlier build of VASP, no larger supercell and the atoms held, a blind test missed our pass mark on 17 donors, whose depths were 0.19 eV from measured ones on average (79% of the mean depth)."}, "values": {"host_band_gap_eV": 0.47, "stable_charges": [1, 0], "further_charges_may_be_stable": true, "transition_levels": [{"charges": "+1/0", "above_valence_band_eV": 0.24, "below_conduction_band_eV": 0.23, "doubt": "One of its states may have a widely spread carrier, so it is less sure"}]}}}, "agreement": "The functionals r²SCAN, HSE06 and DD-RSH-CAM agree that this defect can turn positive (a donor level), and that it is stable at a charge of +1 and 0. A level counts here however deep it is, and needn't dope the crystal. Further charges may be stable in each. The one level that can be compared is (+1/0): r²SCAN, HSE06 and DD-RSH-CAM put it 86%, 55% and 51% of the way up their gaps, and differ by 35% of the gap. These results aren't independent: the hybrids start from r²SCAN's structures and spins, or from each other's, and try no other charge, and r²SCAN takes HSE06's band edges.", "formation_energy_from_the_elements_in_mid_gap": {"about": "The guest comes from its element at 0 K, and any atom that it replaces returns to its own, so no compound limits their chemical potentials. The Fermi level is in the middle of HSE06's gap, and each method has its own lowest charge there. The elements have r²SCAN's structures and magnetic orders in each method, but for weak moments and moves worth under 0.05 eV, and any change that r²SCAN found in a larger supercell is added in each. Unless it's noted otherwise, the r²SCAN and rev-vdW-DF2 values are VASP's, shifted by our DFT code's difference from it on single points in r²SCAN. The HSE06 value comes from the same code and supercells as its levels, with no dispersion forces. The rev-vdW-DF2 value comes from single points in VASP on r²SCAN's structures and spins, at each charge within 0.5 eV of the lowest in r²SCAN. HSE06's and rev-vdW-DF2's formation energies haven't been checked against measurements.", "r²SCAN": {"program": "VASP, shifted towards our DFT code", "charge": 1, "energy_eV": 2.34}, "HSE06": {"program": "our DFT code", "charge": 1, "energy_eV": 2.31, "by_charge_with_fermi_level_at_valence_band_top_eV": {"+1": 1.94, "0": 2.35}}, "rev-vdW-DF2": {"program": "VASP, shifted towards our DFT code", "charge": 1, "energy_eV": 2.41}, "agreement": {"on_the_sign": "they agree", "spread_eV": 0.1, "spread_as_percent_of_the_mean_size": 4}}, "explaining_quantities": {"about": "These are for the first supercell, and the charges that came out stable, except those whose energy is only an estimate. Each functional relaxes from the last one's structure, and stops once it's predicted to gain under 8 meV more (16 in r²SCAN, after its first step), so distances may be a few hundredths of an Å off its own minimum, or still the last one's. One k-point can split bonds that should be equal, by as much as 6% for a soft centre in a narrow gap, and so a splitting of that size doesn't show a real distortion. A guest's move off its site may be false too. Orbitals are Kohn–Sham ones at the supercell's one k-point, which misses the band edges, and count from that functional's own valence-band top with no correction for the cell's charge, so they aren't transition levels. The nearest atoms needn't all be bonded.", "host_band_edges_on_r²SCAN's_structure_with_the_mean_potentials_aligned": {"r²SCAN": {"valence_band_top_eV": 0.0, "conduction_band_bottom_eV": 0.29}, "HSE06": {"valence_band_top_eV": -0.31, "conduction_band_bottom_eV": 0.43}}, "host_static_permittivity_in_r²SCAN_principal_values": [49.6, 49.6, 49.6], "r²SCAN": {"moments_and_shares": "within VASP's atomic spheres", "nearest_atoms_of_the_replaced_atom_Å": {"Ru": [2.38, 2.41, 2.41, 2.42, 2.69, 2.69, 2.69], "Si": [2.92, 2.92, 2.93, 2.93, 2.93]}, "by_charge": {"+1": {"no_atom_moved_in_this_functional": true, "nearest_atoms_Å": {"Ru": [2.5, 2.52, 2.53, 2.53, 2.7, 2.71, 2.71], "Si": [2.97, 2.97, 2.98, 2.99, 2.99]}, "guest_off_its_site_Å": 0.04, "largest_move_of_a_host_atom_Å": 0.16, "the_cell's_moment_μB": 0, "highest_filled_orbital": {"eV": -0.1, "percent_on_the_guest": 0}, "lowest_empty_orbital": {"eV": 0.24, "percent_on_the_guest": 0}}, "0": {"no_atom_moved_in_this_functional": true, "nearest_atoms_Å": {"Ru": [2.5, 2.53, 2.53, 2.54, 2.71, 2.71, 2.72], "Si": [2.98, 2.98, 2.98, 2.98, 2.99]}, "guest_off_its_site_Å": 0.03, "largest_move_of_a_host_atom_Å": 0.15, "the_cell's_moment_μB": 1, "moment_on_the_guest_μB": 0.0, "highest_filled_orbital": {"eV": 0.16, "percent_on_the_guest": 0}, "lowest_empty_orbital": {"eV": 0.28, "percent_on_the_guest": 0}}}}, "HSE06": {"moments_and_shares": "Hirshfeld's and Voronoi's, in our DFT code", "nearest_atoms_of_the_replaced_atom_Å": {"Ru": [2.37, 2.4, 2.4, 2.41, 2.7, 2.71, 2.71], "Si": [2.92, 2.92, 2.93, 2.93, 2.93]}, "by_charge": {"+1": {"nearest_atoms_Å": {"Ru": [2.47, 2.51, 2.52, 2.52, 2.71, 2.71, 2.71], "Si": [2.96, 2.97, 2.97, 3.0, 3.0]}, "guest_off_its_site_Å": 0.06, "largest_move_of_a_host_atom_Å": 0.17, "the_cell's_moment_μB": 0, "highest_filled_orbital": {"eV": -0.18, "percent_on_the_guest": 1}, "lowest_empty_orbital": {"eV": 0.7, "percent_on_the_guest": 1}}, "0": {"nearest_atoms_Å": {"Ru": [2.51, 2.52, 2.52, 2.52, 2.73, 2.73, 2.73], "Si": [2.98, 2.99, 2.99, 2.99, 3.0]}, "guest_off_its_site_Å": 0.01, "largest_move_of_a_host_atom_Å": 0.15, "the_cell's_moment_μB": 1, "moment_on_the_guest_μB": 0.0, "highest_filled_orbital": {"eV": 0.05, "percent_on_the_guest": 1}, "lowest_empty_orbital": {"eV": 0.74, "percent_on_the_guest": 0}}, "-1": {"is_settled": false, "nearest_atoms_Å": {"Ru": [2.5, 2.53, 2.53, 2.54, 2.71, 2.74, 2.74], "Si": [2.97, 2.98, 2.98, 2.99, 2.99]}, "guest_off_its_site_Å": 0.03, "largest_move_of_a_host_atom_Å": 0.16, "the_cell's_moment_μB": 0, "highest_filled_orbital": {"eV": 0.19, "percent_on_the_guest": 1}, "lowest_empty_orbital": {"eV": 0.76, "percent_on_the_guest": 0}}}}, "DD-RSH-CAM": {"moments_and_shares": "Hirshfeld's and Voronoi's, in our DFT code", "nearest_atoms_of_the_replaced_atom_Å": {"Ru": [2.38, 2.41, 2.41, 2.41, 2.69, 2.7, 2.7], "Si": [2.92, 2.92, 2.93, 2.93, 2.93]}, "by_charge": {"+1": {"nearest_atoms_Å": {"Ru": [2.49, 2.52, 2.53, 2.53, 2.71, 2.71, 2.71], "Si": [2.96, 2.97, 2.97, 3.0, 3.0]}, "guest_off_its_site_Å": 0.06, "largest_move_of_a_host_atom_Å": 0.17, "the_cell's_moment_μB": 0, "highest_filled_orbital": {"eV": -0.13, "percent_on_the_guest": 1}, "lowest_empty_orbital": {"eV": 0.41, "percent_on_the_guest": 1}}, "0": {"nearest_atoms_Å": {"Ru": [2.51, 2.53, 2.53, 2.53, 2.72, 2.73, 2.73], "Si": [2.98, 2.98, 2.99, 2.99, 2.99]}, "guest_off_its_site_Å": 0.02, "largest_move_of_a_host_atom_Å": 0.16, "the_cell's_moment_μB": 1, "moment_on_the_guest_μB": 0.0, "highest_filled_orbital": {"eV": 0.05, "percent_on_the_guest": 1}, "lowest_empty_orbital": {"eV": 0.45, "percent_on_the_guest": 0}}, "-1": {"is_settled": false, "nearest_atoms_Å": {"Ru": [2.5, 2.53, 2.53, 2.54, 2.71, 2.73, 2.73], "Si": [2.98, 2.98, 2.99, 2.99, 3.0]}, "guest_off_its_site_Å": 0.02, "largest_move_of_a_host_atom_Å": 0.15, "the_cell's_moment_μB": 0, "highest_filled_orbital": {"eV": 0.17, "percent_on_the_guest": 1}, "lowest_empty_orbital": {"eV": 0.46, "percent_on_the_guest": 0}}}}}, "structure": {"host": {"relaxed_in": "r²SCAN", "relaxed_by": "our DFT code", "cell": {"a": 4.705}, "sites": [["Ru", "4a", 0.1206, 0.1206, 0.1206], ["Si", "4a", 0.4124, 0.4124, 0.4124]], "starting_structure": "a calculated one from the Materials Project"}, "defect_in_r²SCAN": {"supercell_vectors_Å": [[0.0, -4.705, -9.41], [-9.41, 0.0, 4.705], [-4.705, 9.41, 0.0]], "the_16_nearest_atoms_from_the_guest_by_charge_Å": {"+1": [["Ru", -1.43, -1.44, -1.45], ["Ru", 2.3, 1.03, -0.13], ["Ru", -0.12, 2.3, 1.04], ["Ru", 1.05, -0.14, 2.3], ["Ru", -2.52, 0.98, -0.14], ["Ru", -0.13, -2.51, 0.99], ["Ru", 1.01, -0.15, -2.51], ["Si", -1.56, 0.85, -2.38], ["Si", -2.38, -1.57, 0.84], ["Si", 0.85, -2.39, -1.56], ["Si", -1.52, 0.89, 2.42], ["Si", 0.9, 2.42, -1.51], ["Si", 2.42, -1.53, 0.89], ["Ru", -1.35, -1.34, 3.33], ["Ru", -1.34, 3.34, -1.35], ["Ru", 3.36, -1.36, -1.35]], "0": [["Ru", -1.44, -1.44, -1.45], ["Ru", -0.14, 2.3, 1.03], ["Ru", 2.31, 1.02, -0.15], ["Ru", 1.05, -0.16, 2.31], ["Ru", -0.14, -2.52, 0.99], ["Ru", -2.53, 0.98, -0.15], ["Ru", 1.0, -0.16, -2.52], ["Si", -2.39, -1.57, 0.84], ["Si", -1.57, 0.84, -2.39], ["Si", 0.85, -2.4, -1.56], ["Si", 0.89, 2.42, -1.51], ["Si", -1.53, 0.89, 2.41], ["Si", 2.41, -1.54, 0.89], ["Ru", -1.38, -1.35, 3.33], ["Ru", -1.36, 3.34, -1.37], ["Ru", 3.35, -1.38, -1.35]]}}}, "notes": {"on all the methods": ["Charges from +1 to −1 were calculated, in a supercell of 72 atoms whose images lie 10.5 Å apart. There, at one mean-value k-point, away from Γ, VASP relaxed 23 defect structures with PBEsol, and then, with r²SCAN, the best at each charge that the defect held. A relaxation stops, often at its first step in the second functional, once it is predicted to gain under 4 meV more in the first or 8 meV in the second (16 after its first step), and that gain is counted. One that runs out of steps may have up to 50 meV left. The size correction (after Kumagai and Oba) uses a static permittivity of 50. Across a direct gap of only 0.43 eV that permittivity may be too large, and so the correction too small. Of the structures in PBEsol, 12 began from random distortions, at charges of +1, 0 and −1. Where PBEsol left other forms near the best there, the lowest few were relaxed in r²SCAN too. That stage found no clearly lower state that is counted.", "At a charge of −1 the extra electrons spread widely from each of the search's usual starting structures that settled in PBEsol, whose conduction band lies too low. So four distorted starting structures were relaxed again at a k-point where that band lies 0.09 eV higher. None gave a settled structure with those electrons localised in the gap. A DX centre isn't ruled out.", "Only the nearest neighbours are listed, so longer bonds may be left out.", "Every value leaves out spin–orbit coupling, which in r²SCAN narrows the host's gap by 0.07 eV (25%).", "The host was relaxed with its symmetry kept. On a coarser k-mesh that both codes took, VASP's gap with the supercell's PAW files differs from our DFT code's in HSE06 by −0.002 eV (−0.3%), and in DD-RSH-CAM by −0.002 eV (−0.4%).", "DD-RSH-CAM's share of exact exchange comes from the electronic permittivity in r²SCAN, and wasn't made self-consistent. Fitted to the screening in the random-phase approximation on r²SCAN's bands, its inverse range is 1.54 Å⁻¹.", "The search can still miss a lower structure. In 91 settled defects of a random sample, twelve further random starting structures at each charge that they held lowered the least energy at some Fermi level by over 0.1 eV in 11, in r²SCAN's first supercell. The median of those falls was 0.4 eV (17% of the gap), and the largest 1.9 eV. Counting unstable charges too, 27 of 424 states fell by over 0.1 eV. This record's values include no such further random structures.", "To scale any error here, 0.1 eV is 13% of this crystal's gap in HSE06. The tests and other runs of ours that the methods' notes cite mostly used earlier builds of the programs."], "on r²SCAN": ["Aligned by the mean electrostatic potential, HSE06's valence-band top lies 0.31 eV below r²SCAN's, and its conduction-band bottom 0.14 eV above r²SCAN's, whose gap is 0.29 eV with the supercell's settings. Unless it is said below, a deep level stays put while those edges move, so its depth changes by that edge's shift.", "With r²SCAN, VASP also relaxed the states that are stable or nearly so in a larger supercell, of 160 atoms whose images lie 14.1 Å apart, and corrected them likewise. That changed their energies by −0.02 eV at +1 and 0.00 eV at 0. In that cell they and the perfect crystal were last relaxed with four k-points in place of one, which by itself changed their energies by up to 0.01 eV, except that a state with a trapped or a widely spread carrier kept one, and takes that change from a state without it. The results include those changes, while the structures are the first cell's. Any other charge takes the change of the nearest one that was repeated. Counting from the valence-band top, the first cell alone gave (+1/0) at 0.63 eV.", "At a charge of 0 the electron has a wide orbital made of the band's own states, so that electron's energy is counted from the conduction-band bottom, and moves with it from r²SCAN to HSE06.", "At a charge of +1, it has 7 Ru at 2.50 to 2.71 Å and 6 Si at 2.97 to 3.00 Å, where Si had 7 Ru at 2.38 to 2.70 Å and 6 Si at 2.92 Å. At a charge of 0, with one unpaired electron and 42% of the atoms' spin on four Ru, it has 7 Ru at 2.50 to 2.72 Å and 6 Si at 2.98 Å, where Si had 7 Ru at 2.38 to 2.70 Å and 6 Si at 2.92 Å.", "These further numbers aren't settled. A state at a charge of −1 isn't counted, since a carrier is too loosely held for this method to be trusted on its energy. If it is counted, then by r²SCAN's own states, at +1, 0 and −1, (0/−1) lies 0.02 eV below the conduction-band bottom. A carrier in a wide orbital is counted from its band edge there, and moves with it from r²SCAN to HSE06. The energy of so spread an electron depends on the cell. At its one k-point, the perfect crystal's lowest empty level lies 0.01 eV above the conduction-band bottom.", "The level (+1/0) is probably shallow, since nearly all of its depth is the correction for the cell's size.", "The chemical potentials rest on energies at 0 K in r²SCAN, by our DFT code, of the elements, the host and any competing phases, each relaxed within its symmetry and searched for lower magnetic states in small cells. Those phases were picked from lists of known and predicted crystals by earlier calculations and learned potentials' estimates, so one may have been missed. Unmeasured cells that seem to be only the host with a little of the guest weren't counted."], "on HSE06": ["Our DFT code then relaxed the perfect cell and four of the defect's structures in HSE06, on the same lattice. The perfect cell's atoms moved by up to 0.02 Å, which gained 0.09 eV, and the defect's structures were given the same moves beforehand. The valence-band top and the gap of 0.74 eV are HSE06's by our DFT code for the crystal's own cell, whose atoms were relaxed likewise, but on a k-mesh and with its symmetry kept. That hardly changed the gap.", "A carrier that is widely spread in r²SCAN isn't shown to be localised in the hybrid. Such an electron's level is less sure.", "A charge of −1 isn't counted, since its last carriers may belong to the host, and stay near the defect only in so small a cell. But it may be a real state of the defect.", "At each structure's end our DFT code searched for a lower electronic state, with the net spin free. The atoms were held in that search, so it can miss a state that is lower only once they have moved. For the states that count it found none more than 0.03 eV lower.", "At a charge of −1 the defect was also relaxed from the structure and spin that it has in DD-RSH-CAM, which gave the state that counts, whose gain on relaxing is from there.", "With r²SCAN, VASP also relaxed the states that are stable or nearly so in a larger supercell, of 160 atoms whose images lie 14.1 Å apart, and corrected them likewise. That changed their energies by −0.02 eV at +1 and 0.00 eV at 0. In that cell they and the perfect crystal were last relaxed with four k-points in place of one, which by itself changed their energies by up to 0.01 eV, except that a state with a trapped or a widely spread carrier kept one, and takes that change from a state without it. HSE06 wasn't run in that cell, and its energies at those charges are given the same changes. Any other charge takes the change of the nearest one that was repeated.", "As the Fermi level rises through the gap, the defect's charge seems to go from +1 to 0, then −1. (+1/0) lies 0.41 eV above the valence-band top and 0.33 eV below the conduction-band bottom. (0/−1) isn't settled, and came out 0.53 eV above the valence-band top and 0.21 eV below the conduction-band bottom.", "Counting from the valence-band top, the study from r²SCAN's energies, in the same gap, has (+1/0) at 0.64 eV.", "At a charge of +1, it has 7 Ru at 2.47 to 2.71 Å and 6 Si at 2.96 to 3.01 Å, where Si had 7 Ru at 2.36 to 2.72 Å and 6 Si at 2.93 Å. At a charge of 0, with one unpaired electron and 65% of the atoms' spin on three Ru, it has 7 Ru at 2.51 to 2.73 Å and 6 Si at 2.99 Å, where Si had 7 Ru at 2.36 to 2.72 Å and 6 Si at 2.93 Å. At a charge of −1, it has 7 Ru at 2.50 to 2.74 Å and 6 Si at 2.97 to 3.00 Å, where Si had 7 Ru at 2.36 to 2.72 Å and 6 Si at 2.93 Å.", "The defect's own relaxation in HSE06 gained 0.01 eV at +1, 0.03 eV at 0 and 0.02 eV at −1.", "The following capture's numbers are only for information, and aren't settled, since a carrier has a wide orbital, which so small a cell confines. At a charge of 0 the defect can capture a hole from the valence-band top, which frees 0.41 eV. The atoms then move, by 1.4 amu^½ Å in mass-weighted distance, and give 0.15 eV to phonons, so the emission peaks at 0.26 eV. Of that relaxation, 0.03 eV is the correction for the cell's size, mostly for the ions' polarisation beyond it. The motion and its forces are only those within the cell. By the forces that set off that motion, the phonons' mean energy is 35 meV, and so the Huang–Rhys factor is 4.4. That makes the band 0.17 eV wide at half its height in the cold, and 0.23 eV at 300 K. The two states' parabolas cross 0.11 eV up, which is the classical barrier to capture without light. Any error in HSE06's gap passes into these energies."], "on DD-RSH-CAM": ["Our DFT code then relaxed the perfect cell and four of the defect's structures in DD-RSH-CAM, on the same lattice. The perfect cell's atoms moved by up to 0.01 Å, which gained 0.03 eV, and the defect's structures were given the same moves beforehand. The valence-band top and the gap of 0.47 eV are DD-RSH-CAM's by our DFT code for the crystal's own cell, whose atoms were relaxed likewise, but on a k-mesh and with its symmetry kept. That hardly changed the gap. DD-RSH-CAM's share of exact exchange falls from 100% at short range to 3% at long range, which is the inverse of the crystal's electronic permittivity, and is half way between at 0.3 Å. Where a band edge is made of d levels whose shell isn't full, DD-RSH-CAM's gap can be far too wide: by 1 to 3 eV in the monoxides from MnO to NiO (Liu et al., 2020, J. Phys.: Condens. Matter 32, 015502). In our tests it is 0.7 eV too wide in TiO₂, whose shell is empty, and in LiCoO₂, whose cobalt has no moment, it is 6.5 eV where HSE06 gives 4.2.", "A carrier that is widely spread in r²SCAN isn't shown to be localised in the hybrid. Such an electron's level is less sure.", "A charge of −1 isn't counted, since its last carriers may belong to the host, and stay near the defect only in so small a cell. But it may be a real state of the defect.", "At each structure's end our DFT code searched for a lower electronic state, with the net spin free. The atoms were held in that search, so it can miss a state that is lower only once they have moved. At a charge of −1 the state that counts is that search's, with opposed moments and no net spin, and lies 0.03 eV below the state with no net spin from which the search began, which is part of its gain on relaxing.", "At a charge of −1 the defect was also relaxed from the structure and spin that it has in HSE06, which gave no clearly lower state that it holds tightly.", "With r²SCAN, VASP also relaxed the states that are stable or nearly so in a larger supercell, of 160 atoms whose images lie 14.1 Å apart, and corrected them likewise. That changed their energies by −0.02 eV at +1 and 0.00 eV at 0. In that cell they and the perfect crystal were last relaxed with four k-points in place of one, which by itself changed their energies by up to 0.01 eV, except that a state with a trapped or a widely spread carrier kept one, and takes that change from a state without it. DD-RSH-CAM wasn't run in that cell, and its energies at those charges are given the same changes. Any other charge takes the change of the nearest one that was repeated.", "As the Fermi level rises through the gap, the defect's charge seems to go from +1 to 0, then −1. (+1/0) lies 0.24 eV above the valence-band top and 0.23 eV below the conduction-band bottom. (0/−1) isn't settled, and came out 0.34 eV above the valence-band top and 0.12 eV below the conduction-band bottom.", "Counting from the valence-band top, the study from r²SCAN's energies, in HSE06's gap of 0.7 eV, has (+1/0) at 0.64 eV. That puts (+1/0) 0.10 eV below HSE06's conduction-band bottom.", "At a charge of +1, it has 7 Ru at 2.49 to 2.71 Å and 6 Si at 2.96 to 3.01 Å, where Si had 7 Ru at 2.37 to 2.71 Å and 6 Si at 2.92 Å. At a charge of 0, with one unpaired electron and 59% of the atoms' spin on three Ru, it has 7 Ru at 2.51 to 2.73 Å and 6 Si at 2.99 Å, where Si had 7 Ru at 2.37 to 2.71 Å and 6 Si at 2.92 Å. At a charge of −1, it has 7 Ru at 2.50 to 2.73 Å and 6 Si at 2.98 to 3.00 Å, where Si had 7 Ru at 2.37 to 2.71 Å and 6 Si at 2.92 Å.", "The defect's own relaxation in DD-RSH-CAM gained 0.01 eV at +1, 0.02 eV at 0 and 0.06 eV at −1.", "The following capture's numbers are only for information, and aren't settled, since a carrier has a wide orbital, which so small a cell confines. At a charge of 0 the defect can capture a hole from the valence-band top, which frees 0.24 eV. The atoms then move, by 1.1 amu^½ Å in mass-weighted distance, and give 0.09 eV to phonons, so the emission peaks at 0.15 eV. Of that relaxation, 0.02 eV is the correction for the cell's size, mostly for the ions' polarisation beyond it. The motion and its forces are only those within the cell. They relax too little within the cell for the phonons' energy to be told from noise, but by a classical estimate the band is 0.17 eV wide at half its height at 300 K. As it came, that energy is 33 meV, for a Huang–Rhys factor of 2.9, which is only for information. The two states' parabolas cross 0.06 eV up, which is the classical barrier to capture without light. Any error in DD-RSH-CAM's gap passes into these energies."]}, "run_times": ["HSE06 single point, with a search for lower states, in our DFT code, 2 runs (72 atoms): 153 to 328 s each on 8 vCPUs (AMD EPYC).", "HSE06 relaxation, with a search for lower states, in our DFT code, 5 runs (72 atoms): 187 to 2,306 s each on 8 vCPUs (AMD EPYC, Intel Xeon).", "HSE06 band edges of the host in our DFT code (8 atoms): 9 s on 16 vCPUs (AMD EPYC).", "HSE06 relaxation of the host's own cell in our DFT code (8 atoms): 15 s on 8 vCPUs (AMD EPYC).", "HSE06 band edges of the host in our DFT code (8 atoms): 16 s on 8 vCPUs (Intel Xeon).", "DD-RSH-CAM single point, with a search for lower states, in our DFT code, 2 runs (72 atoms): 186 to 441 s each on 8 vCPUs (AMD EPYC).", "DD-RSH-CAM relaxation, with a search for lower states, in our DFT code, 5 runs (72 atoms): 166 to 5,484 s each on 8 vCPUs (AMD EPYC, Intel Xeon).", "DD-RSH-CAM band edges of the host in our DFT code (8 atoms): 11 s on 16 vCPUs (AMD EPYC).", "DD-RSH-CAM relaxation of the host's own cell in our DFT code (8 atoms): 20 s on 8 vCPUs (AMD EPYC).", "DD-RSH-CAM band edges of the host in our DFT code (8 atoms): 23 s on 8 vCPUs (AMD EPYC).", "HSE06 single point of a reference in our DFT code, 2 runs (2 atoms): 9 to 64 s each on 8 vCPUs (AMD EPYC, Intel Xeon).", "r²SCAN single point, with a search for lower states, in our DFT code, 3 runs (72 atoms): 109 to 452 s each on 8 vCPUs (AMD EPYC, Intel Xeon).", "r²SCAN single point of a reference in our DFT code, 2 runs (2 atoms): 3 to 7 s each on 8 vCPUs (AMD EPYC)."]}